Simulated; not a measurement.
{"formula": "NiTeS", "space_group": "P3m1", "property": "one free layer's structure and bands, and the energy to peel it off the crystal", "method": {"name": "r²SCAN+rVV10", "program": "dft", "known_error": "In our tests its exfoliation energies lay within the wide scatter of measurements for three crystals and 35% under the one measurement for a fourth, and of gapless layers only graphene has been compared, whose work function it put 0.3 eV too low."}, "notes": ["Energies are for each Å² that the layer has in the crystal.", "The layer is polar, so its work functions are for its lower face and then its upper one, by the heights in its structure.", "The layer's values leave out spin–orbit coupling.", "The shortest contact between the crystal's layers is Te–S.", "The layer was relaxed with about 14 Å of vacuum between its images, keeping its symmetry, and wasn't tested for distortions or unstable vibrations. Its cell is converged to about 0.3% by its stress, with any steps made between relaxations in fixed cells.", "The space group and the ground state are the bulk crystal's, as are the sizes of the errors in the later notes, though their warnings about the method hold for the layer too."], "values": {"exfoliation_energy_meV_per_Å2": 44.7, "exfoliation_energy_meV_per_atom": 168, "layer_band_gap_eV": 0.0, "layer_states_at_fermi_level_per_eV_per_atom": 0.56, "layer_work_function_eV": [6.1, 4.5], "layer_step_in_vacuum_level_eV": 1.6, "layer_magnetic_order": "none", "layer_thickness_between_outermost_nuclei_Å": 2.62, "layer_strain_when_freed_percent": -3.4, "layer_spacing_in_the_crystal_Å": 4.94, "shortest_contact_between_layers_Å": 3.23}, "structure": {"free_layer": {"layer_group_in_its_standard_setting": "p3m1", "cell": {"a": 3.485, "b": 3.485, "gamma": 120.0}, "columns": ["element", "x", "y", "height_Å"], "atoms": [["Ni", 0.0, 0.0, -0.206], ["Te", 0.6667, 0.3333, 1.308], ["S", 0.3333, 0.6667, -1.308]], "relaxed_in": "r²SCAN+rVV10"}, "bulk_crystal": {"cell": {"a": 3.608, "c": 4.936}, "sites": [["Ni", "1a", 0, 0, 0], ["Te", "1b", "1/3", "2/3", 0.2869], ["S", "1c", "2/3", "1/3", 0.7875]], "relaxed_in": "r²SCAN+rVV10", "starting_structure": "a calculated one from the Alexandria database"}}, "ground_state": {"method": "r²SCAN+rVV10", "program": "dft", "energy_above_hull_meV_per_atom": 80, "magnetic_order": "none"}, "run_times": {"this_property": ["r²SCAN+rVV10 single point, 8 runs (3 atoms): from 8 s (225 k-points, cell with vacuum) to 43 s (3,150 k-points) on 4 vCPUs (Intel Xeon), summing to 2.6 min.", "r²SCAN+rVV10 single point (3 atoms, 3,150 k-points): 23 s on 16 vCPUs (Intel Xeon).", "r²SCAN+rVV10 relaxation in a fixed cell, 7 runs (3 atoms, 225 k-points, cell with vacuum): from 9 s to 10 s (both of those: 5 steps) on 4 vCPUs (Intel Xeon), summing to 64 s.", "r²SCAN+rVV10 single point with band energies (3 atoms, 256 k-points, bands at 168 k-points, cell with vacuum): 15 s on 4 vCPUs (Intel Xeon).", "Together these used 22 vCPU-minutes."]}}